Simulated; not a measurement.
{"formula": "SrCa3Ge2", "space_group": "Pmc2_1", "property": "point defect", "of": {"defect": "Li on Ca's site", "site": ["Ca", "2b", 0.5, 0.1798, 0.6684]}, "method": {"name": "HSE06 supercell at one k-point, with the atoms held where r²SCAN left them after a search in PBEsol, and corrected for its size", "program": "VASP 6.6.1, with our DFT code for the band gap and the permittivities, and pydefect 0.10.1 for the correction"}, "notes": ["Only the nearest neighbours are listed, so longer bonds may be left out.", "A shallow level's depth isn't the hybrid's own, since the model takes its mass and permittivity from the study in r²SCAN."], "caution": "Some of these results are doubtful; see the notes after them.", "values": {"host_band_gap_eV": 0.82, "stable_charges": [0, -1], "transition_levels": [{"charges": "0/-1", "above_valence_band_eV": 0.01, "below_conduction_band_eV": 0.81, "kind": "shallow acceptor"}]}, "structure": {"cell": {"a": 4.894, "b": 9.051, "c": 7.909}, "sites": [["Sr", "2a", 0, 0.071, 0], ["Ca", "2a", 0, 0.33, 0.3693], ["Ca", "2b", 0.5, 0.1798, 0.6684], ["Ca", "2b", 0.5, 0.4262, 0.0429], ["Ge", "2a", 0, 0.3563, 0.7557], ["Ge", "2b", 0.5, 0.1489, 0.2795]], "relaxed_in": "r²SCAN", "starting_structure": "a calculated one from the Alexandria database"}, "ground_state": {"method": "r²SCAN", "program": "our DFT code", "energy_above_hull_meV_per_atom": 6, "magnetic_order": "none"}, "notes_on_the_results": {"notes": ["Charges from +1 to −1 were calculated, in a supercell of 48 atoms whose images lie 12.0 Å apart. There, at one mean-value k-point, away from Γ, VASP relaxed ten defect structures with PBEsol, and then, with r²SCAN, the best at each charge that the defect held. A relaxation stops, often at its first step in the second functional, once it is predicted to gain under 4 meV more in the first or 8 meV in the second, and that gain is counted. One that runs out of steps may have up to 50 meV left. The size correction (after Kumagai and Oba) uses a static permittivity of 23 to 26 by axis. Of three sites it is on the one that is lowest at a charge of −1, by 0.08 and 0.31 eV in PBEsol. Its other charges were started only there, and on another site its levels may differ.", "VASP then ran HSE06 on two of the defect's structures and on the perfect cell, with the atoms held. Those are the states that were stable in r²SCAN or might become so, and the hybrid hasn't tested any other charge. The valence-band top is the perfect cell's highest level, moved by r²SCAN's step from its k-point to the true top, and the gap of 0.8 eV is HSE06's by our DFT code.", "As the Fermi level rises through the gap, the defect's charge goes from 0 to −1. (0/−1) is shallow: no deeper state of its hole was found, and a hydrogen-like model with a calculated band mass of 0.46 free-electron masses binds it by roughly 0.01 eV. No positive state was found to be stable in the gap.", "Counting from the valence-band top, the study from r²SCAN's energies, in the same gap, has (0/−1) shallow, about 0.01 eV from the valence-band top by a hydrogen-like model.", "At a charge of −1, it has 4 Ge at 2.92 to 3.33 Å, 4 Ca at 3.41 to 3.55 Å and 2 Sr at 3.48 Å, where Ca had 4 Ge at 3.00 to 3.10 Å, 2 Sr at 3.59 Å and 2 Ca at 3.67 to 3.71 Å.", "In HSE06 some of the charge is in a band at a charge of 0, so that state is left out.", "These further numbers aren't settled. A state at a charge of 0 isn't counted, since some of the charge is in a band. If it is counted, then by HSE06's own states, at 0 and −1, (0/−1) lies 0.17 eV above the valence-band top. The energy of so spread a hole depends on the cell. At its one k-point, the perfect crystal's highest filled level lies 0.07 eV below the valence-band top, and the hole gains up to 0.09 eV by exchange with itself.", "The remaining notes are on the crystal's structure and ground state.", "At its size, the gap in r²SCAN is typically 20 to 40% too narrow, by our tests, and can be under half the real one."], "on_the_method": {"known_error": "Only two deep acceptors' levels were checked, which were 0.06 and 0.13 eV deeper than measured."}}, "run_times": {"this_property": ["Our DFT code, r²SCAN single point (12 atoms, 45 k-points): 31 s on 4 vCPUs (Intel Xeon).", "Our DFT code, HSE06 single point with band energies (12 atoms, 54 k-points, bands at 2 k-points): 3.1 min on 16 vCPUs (AMD EPYC).", "Our DFT code, r²SCAN single point with band energies (12 atoms, 72 k-points, bands at 4 k-points): 28 s on 4 vCPUs (Intel Xeon).", "Our DFT code, r²SCAN DFPT Γ-point phonons, permittivity and Born charges with their ground state (12 atoms, 108 k-points, further k-points of its own for the field's response): 2.1 min on 16 vCPUs (AMD EPYC).", "pydefect, finite-size charge corrections, 10 runs: 2 to 3 s each on 4 vCPUs (AMD EPYC), summing to 25 s.", "Its runs, timed or not, include those on the perfect crystal, and the semilocal search for the defect's structures."]}}